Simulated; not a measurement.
{"formula": "Li3Zn2SbO6", "space_group": "C2/m", "property": "point defect", "of": {"defect": "Al on Zn's site"}, "method": {"name": "r²SCAN supercell at one k-point, searched from several starting structures in PBEsol, corrected for its size, and set against HSE06's band edges", "program": "VASP 6.6.1, with our DFT code for the band edges and the permittivity, and pydefect 0.10.1 for the correction"}, "notes": ["Charges from +1 to −1 were calculated, in a supercell of 96 atoms whose images lie 10.4 Å apart. There, at one mean-value k-point, away from Γ, VASP relaxed eleven defect structures with PBEsol, and then, with r²SCAN, the best at each charge that the defect held. A relaxation stops, often at its first step in the second functional, once it is predicted to gain under 4 meV more in the first or 8 meV in the second, and that gain is counted. One that runs out of steps may have up to 50 meV left. The size correction (after Kumagai and Oba) uses a static permittivity of 14 to 25 by axis.", "The remaining notes are on the crystal's structure and ground state.", "The gap in r²SCAN is typically 20 to 30% too narrow, by our tests."], "caution": "Some of these results are doubtful; see the notes after them.", "values": {"host_band_gap_eV": 4.55, "stable_charges": [1, 0], "further_charges_may_be_stable": true, "transition_levels": [{"charges": "+1/0", "above_valence_band_eV": null, "below_conduction_band_eV": null}], "formation_energy_with_fermi_level_at_valence_band_top_eV": {"+1": -2.31, "0": null, "-1": 6.48}, "formation_energy_with_fermi_level_in_mid_gap_eV": -0.04, "growth_for_these_energies": {"favours_the_defect": "most", "chemical_potentials_from_elements_at_0_K_eV": {"Al": -5.0, "Zn": -0.86}, "in_equilibrium_with": ["the phases into which the crystal would decompose, in its place", "solid ZnO from the Materials Project", "solid Li₃SbO₄ from the Materials Project", "solid LiSbO₂ from the Materials Project", "solid Li₄AlSbO₆ from OQMD"]}, "unpaired_electrons": {"+1": 0, "0": 1}}, "structure": {"cell": {"a": 5.246, "b": 9.035, "c": 5.181, "beta": 110.21}, "sites": [["Li", "2a", 0, 0, 0], ["Li", "4g", 0, 0.329, 0], ["Zn", "4h", 0, 0.1664, 0.5], ["Sb", "2d", 0, 0.5, 0.5], ["O", "4i", 0.263, 0, 0.7284], ["O", "8j", 0.235, 0.3425, 0.7356]], "relaxed_in": "r²SCAN", "starting_structure": "a calculated one from the Materials Project"}, "ground_state": {"method": "r²SCAN", "program": "our DFT code", "energy_above_hull_meV_per_atom": 13, "magnetic_order": "none"}, "notes_on_the_results": {"notes": ["Aligned by the mean electrostatic potential, HSE06's valence-band top lies 0.94 eV below r²SCAN's, and its conduction-band bottom 0.28 eV above r²SCAN's, whose gap is 3.33 eV with the supercell's settings. These values leave out spin–orbit coupling, which hardly changes the ground state's gap. Unless it is said below, a deep level stays put while those edges move, so its depth changes by that edge's shift.", "It isn't known whether the defect can turn negative.", "At a charge of +1, it has 6 O at 1.93 to 1.96 Å, where Zn had 6 O at 2.11 to 2.14 Å. At a charge of 0 the defect has the localised electron. 30% of its orbital is on one Sb, with 61% in all on six O nearby. The Sb's 6 bonds to O, of 1.98 to 2.02 Å, lengthen by 0.13 Å.", "These energies put the crystal 13 meV per atom above its competing phases of other formulas, which is within the functional's error, so it is taken as level with them, which narrows the chemical potentials' range or fixes them.", "The following capture's numbers are only for information, and aren't settled, since the energy of one of its two charges isn't. At a charge of 0 the defect can capture a hole from the valence-band top, which frees 3.96 eV. The atoms then move, by 1.5 amu^½ Å in mass-weighted distance, and give 1.63 eV to phonons, so the emission peaks at 2.33 eV. Of that relaxation, 0.45 eV is the correction for the cell's size, mostly for the ions' polarisation beyond it. The motion and its forces are only those within the cell. By the forces that set off that motion, the phonons' mean energy is 69 meV, and so the Huang–Rhys factor is 24. That makes the band 0.79 eV wide at half its height in the cold, and 0.84 eV at 300 K. The two states' parabolas cross 0.83 eV up, which is the classical barrier to capture without light. Any error in HSE06's gap passes into these energies.", "At a charge of 0 the electron is loosely trapped. In our tests such ones came out up to 1.1 eV deeper than in HSE06, so that charge's energy and levels aren't settled.", "These numbers aren't settled, and are only for information. With the Fermi level at the valence-band top, the formation energy came out at 1.65 eV at a charge of 0. A localised carrier's energy is from an orbital of the distorted cell without it, and moves with its band edge from r²SCAN to HSE06. Counted from the valence-band top, the runs put the level (+1/0) at 3.96 eV.", "O₂ is taken as no richer than at 1000 K and 1 bar, and all else is at 0 K. With the Fermi level less than 2.31 eV above the valence-band top its energy is below zero, so it would form until it had pushed the Fermi level back.", "Only the nearest neighbours are listed, so longer bonds may be left out. HSE06 often makes so wide a gap too narrow, by a few tenths of an eV or, in the widest, by over 2 eV, so levels may lie further from one edge or both than is given, and one just inside the true gap may be missed. The edges' error also passes into the formation energies of charged states, and of those with a shallow or localised carrier."], "on_the_method": {"known_error": "Twenty donors' levels were 0.15 eV from measured ones on average, but the seven deeper than 0.1 eV were 0.4 off and the worst 1.4; formation energies were 0.5 eV off for Schottky and Frenkel pairs, nearly all in halides, and a like calculation of neutral oxygen vacancies was 0.8 eV off."}}, "run_times": {"this_property": ["Our DFT code, r²SCAN single point (12 atoms, 100 k-points): 9 s on 4 vCPUs (AMD EPYC).", "Our DFT code, HSE06 single point with band energies (12 atoms, 40 k-points, bands at 2 k-points): 23 s on 16 vCPUs (AMD EPYC).", "Our DFT code, r²SCAN single point with band energies (12 atoms, 180 k-points, bands at 4 k-points): 12 s on 4 vCPUs (AMD EPYC).", "Our DFT code, r²SCAN DFPT Γ-point phonons, permittivity and Born charges with their ground state (12 atoms, 100 k-points, further k-points of its own for the field's response): 21 s on 16 vCPUs (AMD EPYC).", "pydefect, finite-size charge corrections, 14 runs: 2 to 4 s each on 4 vCPUs (AMD EPYC), summing to 34 s.", "Its runs, timed or not, include those on the perfect crystal, and any on an element, but not those behind its hull of competing phases."]}}